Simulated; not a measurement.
{"material": "Fe in Au at 800 K", "family": "solutes at the grain boundaries of liners, plugs and other chip metals", "design": {"metal": "Au", "solute": "Fe", "kelvin": 800}, "method": "The DFT code. r²SCAN with PAW at 420 eV and Gaussian smearing of 0.2 eV, extrapolated to none, with spin where the host is Co, and a starting spin on solutes that may keep one. One solute lies in a crystal of 96 to 128 atoms, or at one of three high-angle boundaries in a periodic bicrystal of 80 to 112. The learned potential PET-OMat (or PET-MAD, for Ti, and for O and F in Co, Mo and W) picks up to four sites at each, and DFT relaxes them. The boundaries' widths, the harmonic vibrations and the thermal expansion come from such a potential. White and Coghlan's isotherm combines the sites. Each energy is corrected, from DFT's stress, for the strain that the cell would release if the grain could swell or the boundary widen. The boundary's stiffness is the potential's.", "check_against_measurements": {"summary": "No usable free energy of one solute was found measured in any of these metals, so the checks are on others. On fourteen pairs in Cu, Ni, Al, Pt and Nb, the change between two solutes was 0.28 eV off, against 0.46 for predicting no change, and on ten in Fe it was 0.55 against 0.35, mostly since P and S were 1.1 and 0.7 eV too strong, with nearly every large change in the right direction. The measured values were about 0.6 of ours, so the error grows with the strength. Four pairs in hcp metals were checked, which is too few for a verdict. Ca and Y in Mg (−0.37 and −0.25 eV) were near the −0.32 and −0.27 that we derived from single boundaries' profiles (Mouhib 2024, whose own value from the peak is about −0.16, and Robson 2016). Co and Cr in Zr were too strong by 1.2 and 0.5 eV, against tracer diffusion's −0.07 and 0 (Corvalán Moya 2007), and the cause is unchecked. In an as-grown Ru film, which needn't be at equilibrium, one impurity that segregates in our calculation wasn't enriched at the boundaries (Wang and co-workers). Nothing checks the deepest site or the added volume, and the clean boundaries' energies, which the reports print, failed a check against hot metals, by threefold in W and Mo.", "properties": {"free energy of segregation to the boundaries": {"bar": "unchecked", "least_change_taken_as_resolved": "0.7 eV"}}, "failed": {"a clean boundary's energy": "an error in a change of 0.60 in the logarithm, against a bar of 0.30 and 0.50 for predicting no change"}}, "no_result": "By r²SCAN, Fe keeps a moment of 3.4 µB in Au. Such a solute can settle in different states of nearly the same moment, two of which lay 0.7 eV apart by that method in an unrelaxed cell of Au₂₃Co. This exercise doesn't search them, so it gives no value.", "run_times": ["r²SCAN equation of state in the DFT code (1 atoms): 14 s on 16 vCPUs (Intel Xeon).", "vibrations with the learned potential PET-OMat (108 atoms): 68 s on 16 vCPUs (Intel Xeon).", "search for sites, and vibrations, with the learned potential PET-OMat (108 atoms): 131 s on 16 vCPUs (AMD EPYC).", "r²SCAN relaxation (108 atoms): 155 s on 16 vCPUs (AMD EPYC).", "r²SCAN relaxation (108 atoms): 331 s on 60 vCPUs (AMD EPYC)."]}